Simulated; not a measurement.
{"formula": "AgCuO2", "space_group": "P2/m", "property": "electric field gradients and quadrupole couplings", "method": {"name": "r²SCAN+U (U = 3 eV on Cu)", "program": "dft", "known_error": "In our tests on 74 crystals, none a known magnet or with a U, 83 quadrupole couplings lay typically 10% from the measured ones, but small ones can be far off, and in four salts with nearly degenerate d orbitals Fe's Mössbauer splittings were mostly 1.6 to 3 times too large."}, "notes": ["The gradients are for atoms at rest. Vzz is the tensor's principal value of largest size. A coupling is the size of eQVzz/h, for the isotope's tabulated quadrupole moment Q (Stone, IAEA, INDC(NDS)-0833, 2021). A site's number counts its element's sites in the structure's order.", "The gradients are those of the magnetic state, whose order, uneven filling of the orbitals or slight distortion can give a site a gradient or an asymmetry that the structure's symmetry forbids. Where it makes a site's atoms differ, the largest is given. An NQR line leaves out the hyperfine field of that order, which would split it.", "The remaining notes are on the crystal's structure and ground state.", "r²SCAN+U can choose the wrong magnetic order, or give one to a crystal that really has none."], "caution": "Some of these results are doubtful; see the notes after them.", "values": {"sites": {"Ag": {"Vzz_1e21_V_per_m2": 9.24, "asymmetry": 0.5}, "Cu": {"Vzz_1e21_V_per_m2": -3.13, "asymmetry": 0.72, "Vzz_axis": "at 88° to its shortest bond (to O)", "isotope": "63Cu", "quadrupole_coupling_size_MHz": 16.6, "highest_NQR_line_MHz": 9.01}, "O1": {"Vzz_1e21_V_per_m2": -2.54, "asymmetry": 0.97, "isotope": "17O", "quadrupole_coupling_size_MHz": 1.57, "highest_NQR_line_MHz": 0.417}, "O2": {"Vzz_1e21_V_per_m2": -3.39, "asymmetry": 0.78, "isotope": "17O", "quadrupole_coupling_size_MHz": 2.1, "highest_NQR_line_MHz": 0.576}}}, "structure": {"cell": {"a": 4.236, "b": 5.333, "c": 4.513, "beta": 97.25}, "sites": [["Ag", "2m", 0.2478, 0, 0.7509], ["Cu", "2n", 0.2513, 0.5, 0.2528], ["O", "2i", 0, 0.2633, 0], ["O", "2l", 0.5, 0.2592, 0.5]], "relaxed_in": "r²SCAN+U (U = 3 eV on Cu)", "starting_structure": "a calculated one from the Alexandria database"}, "ground_state": {"method": "r²SCAN+U", "program": "dft", "energy_above_hull_meV_per_atom": 18, "magnetic_order": "antiferromagnetic", "kind_of_order_is_decided_in_this_method": false}, "notes_on_the_results": {"notes": ["By Löwdin's projections, Cu's d orbitals hold 9.31 electrons, and dxy + dx²−y² − (dxz + dyz)/2 − dz² is −0.54, with z along the axis of Vzz. These counts move charge from anions to cations, so they compare only between sites with like neighbours, and to about 0.03 electron. A positive imbalance makes Vzz more positive, but uneven p orbitals, which aren't counted, often outweigh it.", "At Ag, O1 and O2, a coarser mesh of k-points may change the gradient by up to a quarter, or by 0.04 × 10²¹ V/m² where it is small.", "Where the asymmetry is near 1, Vzz's sign and axis say little.", "The remaining notes are on the crystal's structure and ground state.", "The crystal's relaxation began in space group Pmmm with 4 atoms in the primitive cell, and didn't keep that symmetry.", "The magnetic order is undecided, since the lowest states are too close to rank with confidence.", "The electrons with a U may settle in several states, and this is the lowest that a search found in this cell.", "The crystal comes out as a metal with its U, which suits insulators: a U favours moments, and an order of charges or orbitals that would open a gap can be missed."]}, "run_times": {"this_property": ["r²SCAN+U single point with electric field gradients, 2 runs (16 atoms, spin-polarised): 60 s (440 k-points) and 79 s (924 k-points) on 16 vCPUs.", "r²SCAN+U single point (16 atoms, 1,152 k-points, spin-polarised): 2.1 min on 16 vCPUs (AMD EPYC).", "Together these used 70 vCPU-minutes."]}}